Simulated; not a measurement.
{"formula": "BaTe", "space_group": "Fm-3m", "property": "point defect", "of": {"defect": "interstitial Te"}, "method": {"name": "HSE06 supercell at one k-point, with the atoms held where r²SCAN+rVV10 left them after a search in PBEsol, and corrected for its size", "program": "VASP 6.6.1, with our DFT code for the band gap and the permittivities, and pydefect 0.10.1 for the correction", "known_error": "This sort of defect wasn't checked systematically, but donors' levels deeper than 0.1 eV were 0.3 eV from measured ones on average, and anion vacancies' 0.5 eV."}, "notes": ["Charges from +2 to −2 were calculated, in a supercell of 54 atoms whose images lie 14.9 Å apart. There, at one mean-value k-point, away from Γ, VASP relaxed 13 defect structures with PBEsol, and then, with r²SCAN+rVV10, the best at each charge that the defect held. A relaxation stops, often at its first step in the second functional, once it is predicted to gain under 4 meV more in the first or 8 meV in the second, and that gain is counted. One that runs out of steps may have up to 50 meV left. The size correction (after Kumagai and Oba) uses a static permittivity of 11.1.", "Only the nearest neighbours are listed, so longer bonds may be left out.", "The remaining notes are on the crystal's structure and ground state.", "The gap in r²SCAN+rVV10 is typically 20 to 30% too narrow, by our tests.", "With spin–orbit coupling a gap in r²SCAN+rVV10 is usually too narrow, so it needn't be nearer the real one than the gap without."], "caution": "Some of these results are doubtful; see the notes after them.", "values": {"host_band_gap_eV": 2.3, "stable_charges": [2, 0], "further_charges_may_be_stable": true, "transition_levels": [{"charges": "+2/0", "above_valence_band_eV": 0.28, "below_conduction_band_eV": 2.02}]}, "structure": {"cell": {"a": 7.016}, "sites": [["Ba", "4a", 0, 0, 0], ["Te", "4b", 0.5, 0.5, 0.5]], "relaxed_in": "r²SCAN+rVV10", "starting_structure": "a measured one from the Crystallography Open Database"}, "ground_state": {"method": "r²SCAN+rVV10", "program": "our DFT code", "energy_above_hull_meV_per_atom": 0, "magnetic_order": "none"}, "notes_on_the_results": {"notes": ["VASP then ran HSE06 on six of the defect's structures and on the perfect cell, with the atoms held. Those are the states that were stable in r²SCAN or might become so, and the hybrid hasn't tested any other charge. The valence-band top is the perfect cell's highest level, moved by r²SCAN's step from its k-point to the true top, and the gap of 2.3 eV is HSE06's by our DFT code. These values leave out spin–orbit coupling, which narrows the ground state's gap by 0.26 eV.", "As the Fermi level rises through the gap, the defect's charge goes from +2 to 0. (+2/0) lies 0.28 eV above the valence-band top and 2.02 eV below the conduction-band bottom. It takes more than one electron at once, but there the charge +1 lies 0.06 eV higher, so near that a negative U isn't shown. No negative state was found to be stable in the gap (though the crossing (0/−2) lies only 0.12 eV inside the conduction band).", "Counting from the valence-band top, the study from r²SCAN+rVV10's energies, in the same gap, has (+2/+1) at 0.27 eV; (+1/0) at 0.29 eV.", "At a charge of 0, it has 2 Te at 2.95 Å and 2 Ba at 3.13 Å. At a charge of +2, it has 3 Te at 2.90 to 2.94 Å and 2 Ba at 3.17 to 3.51 Å, and one Ba atom has moved 0.9 Å away from it.", "That near the valence-band top, and at so high a charge, (+2/0) may not lie in the gap at all, given the error of the correction for the cell's size."]}, "run_times": {"this_property": ["Our DFT code, r²SCAN single point, 2 runs (2 atoms): 5 s (5×5×5 k-mesh) and 5 s (432 k-points) on 4 vCPUs (AMD EPYC).", "Our DFT code, r²SCAN single point with band energies, 4 runs (2 atoms): from 3 s (5×5×5 k-mesh, bands at 12 k-points) to 5 s (6×6×6 k-mesh, bands at 4 k-points) on 4 vCPUs, summing to 16 s.", "Our DFT code, HSE06 single point with band energies (2 atoms, 5×5×5 k-mesh, bands at 1 k-point): 9 s on 16 vCPUs (AMD EPYC).", "Our DFT code, r²SCAN DFPT Γ-point phonons, permittivity and Born charges with their ground state (2 atoms, 6×6×6 k-mesh, further k-points of its own for the field's response): 11 s on 4 vCPUs (Intel Xeon 6975P-C).", "pydefect, finite-size charge corrections, 25 runs: 2 to 7 s each on 4 vCPUs, summing to 82 s.", "Its runs, timed or not, include those on the perfect crystal, and the semilocal search for the defect's structures."]}}